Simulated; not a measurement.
{"series": "Al on C's site in 3C-SiC, at each charge, as a scatterer of heat", "what_changes": "the charge", "about": "These values are gathered from the members' own records, and the series may have further members that aren't given here. A pair of members is compared in the methods that have both. The methods disagree on it if two put it in opposite orders, each by more than any stated margin, and it's otherwise too close to tell if one is within that margin. Signs are counted likewise. A percentage is null where the mean size is within the margin. Agreement between methods doesn't show that they're right.", "quantities": [{"quantity": "the thermal resistivity that 1e20 defects per cm³ add at 300 K, in m K/kW", "methods_and_checks": ["Each value is from VASP's force constants in that method, our T-matrix for one defect, and phono3py's Boltzmann equation, with our own sum over the three lowest branches. HSE06 and PBEsol take part of their force constants from r²SCAN, so the three aren't independent. Scattering by free carriers is left out, and for dopants that give them the measured added resistivity is typically four times r²SCAN's. For other impurities r²SCAN's is typically off by a factor of 1.6, either way. Both missed our pass mark of 1.5. Defects nearly always lower the conductivity, so the tally of signs says little here."], "members": [{"member": "a charge of +3", "note": "In r²SCAN the guest has moved 1.4 Å off the site of the C that it replaces, so it isn't a plain substitution, and is more like an interstitial beside a vacancy.", "r²SCAN": 4.41, "HSE06": 4.49, "PBEsol": 5.15}, {"member": "a charge of +1", "note": "It's rough in r²SCAN, for a reason that its own record gives.", "r²SCAN": 4.01}]}, {"quantity": "the fall in the conductivity, as a mean over directions, at 300 K with 1e20 defects per cm³, in per cent", "methods_and_checks": ["Each value is from VASP's force constants in that method, our T-matrix for one defect, and phono3py's Boltzmann equation, with our own sum over the three lowest branches. HSE06 and PBEsol take part of their force constants from r²SCAN, so the three aren't independent. Scattering by free carriers is left out, and for dopants that give them the measured added resistivity is typically four times r²SCAN's. For other impurities r²SCAN's is typically off by a factor of 1.6, either way. Both missed our pass mark of 1.5. Defects nearly always lower the conductivity, so the tally of signs says little here."], "members": [{"member": "a charge of +3", "note": "In r²SCAN the guest has moved 1.4 Å off the site of the C that it replaces, so it isn't a plain substitution, and is more like an interstitial beside a vacancy.", "r²SCAN": 67.8, "HSE06": 69.9, "PBEsol": 70.4}, {"member": "a charge of +1", "note": "It's rough in r²SCAN, for a reason that its own record gives.", "r²SCAN": 65.7}]}, {"quantity": "the guest's mean stiffness against being moved alone, as a change in per cent from that of the atom that it replaces", "methods_and_checks": ["Each value is from VASP's force constants in that method, our T-matrix for one defect, and phono3py's Boltzmann equation, with our own sum over the three lowest branches. HSE06 and PBEsol take part of their force constants from r²SCAN, so the three aren't independent. Scattering by free carriers is left out, and for dopants that give them the measured added resistivity is typically four times r²SCAN's. For other impurities r²SCAN's is typically off by a factor of 1.6, either way. Both missed our pass mark of 1.5."], "members": [{"member": "a charge of +3", "note": "In r²SCAN the guest has moved 1.4 Å off the site of the C that it replaces, so it isn't a plain substitution, and is more like an interstitial beside a vacancy.", "r²SCAN": -29.0, "HSE06": -32.0, "PBEsol": -32.0}, {"member": "a charge of +1", "note": "It's rough in r²SCAN, for a reason that its own record gives.", "r²SCAN": -31.0}]}]}